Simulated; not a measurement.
{"material": "amorphous SiO₂/largely crystalline HfO₂ with an oxide layer of 75% Zr and 25% B", "family": "dipole layers between amorphous silica and largely crystalline hafnia", "design": {"dopant": "B", "codopant": "Zr", "share": 75}, "added_cations_1e14_per_cm2": {"B": 1.81, "Zr": 5.44}, "method": "Learned potentials made this structure. NEP89 quenched the two films, and PET-MAD relaxed them, and then, with every mass set to 25 u, melted the middle of the stack at 5000 K, held it at 3200 K for 4.5 ps, cooled it to 1400 K in 9 ps and then to 100 K, and relaxed it. r²SCAN at 500 eV (PAW, Γ point, dipole correction) then relaxed it for up to 12 steps, towards 0.12 eV/Å. Atoms tagged 0 stayed where the potentials put them, and those tagged 2 moved as one body. The undoped stacks' and crystalline oxides' values were calculated beforehand in the DFT code, with the same PAW files. A threshold shift is the vacuum step of a blank, which is the same stack with a layer of HfO₂, less this stack's.", "check_against_measurements": "This method missed its check: for six elements, differences between mean shifts were 0.32 V off, where 0.25 was allowed and predicting no change gives 0.44. That supports a large change's direction, and not its size. The other quantities are unchecked. No measured shift was compared for B. No measured shift was compared for Zr.", "limits": "There is no silicon channel, gate metal or fixed charge, and the layer was put at the interface by hand. The potentials have no explicit long-range electrostatics. PET-MAD's energies favour large dipoles more than r²SCAN's do, so it probably exaggerates differences between layers. The slab's free faces can set its gap. The melt's height is fixed by an assumed volume for each oxide, which the added thickness mostly repeats.", "note": "This is one small glass. Its step scatters from glass to glass by 0.6 to 1.2 V, depending on the layer, so only the mean of many is a prediction. A state's shares are as the DFT code divides it among the atoms, and another division would give other shares.", "zero_of_the_shifts": "The blank only adds HfO₂ to HfO₂, which should shift nothing, yet its vacuum step lies 0.26 ± 0.05 V from that of the stack with no layer, for an unknown cause. So the zero of these shifts is unsure by about that much, and those from the blank were mostly more negative than the measured ones. This layer's mean shift is negative from the blank and positive from the stack with no layer, so the calculation doesn't show which way it moves a threshold.", "threshold_shift_of_all_cells_V": {"mean": -0.106, "standard_error": 0.074, "cells": 128, "mean_from_the_stack_with_no_layer": 0.158}, "r2SCAN": {"vacuum_step_hafnia_less_silica_eV": -1.207, "slab_gap_eV": 4.15, "highest_filled_state_shares": {"O": 0.96, "Si": 0.0, "Hf": 0.04, "Zr": 0.0, "B": 0.0}, "lowest_empty_state_shares": {"O": 0.41, "Si": 0.0, "Hf": 0.25, "Zr": 0.33, "B": 0.0}, "threshold_shift_V": 0.256, "largest_force_left_eV_per_angstrom": 0.114, "dopants": {"B": {"effective_coordination_number": 2.93, "oxygen_bond_angstrom": 1.372, "share_of_its_oxygens_on_Si": 0.67, "share_of_its_oxygens_on_Hf": 0.17}, "Zr": {"effective_coordination_number": 5.0, "oxygen_bond_angstrom": 2.05, "share_of_its_oxygens_on_Si": 0.31, "share_of_its_oxygens_on_Hf": 0.72}}, "Si_O_Si_bridges": 40, "oxygens_on_one_Si": 16, "O_O_bonds": 0}, "structure_from_the_learned_potentials": {"cell_angstrom": [10.5, 10.5, 29.0], "elements": "O O O O Si O O Si O O O Si O O Si O O Si O O O O O O O O O O Si O Si O Si O O Si O Si O O O O Si O Si O O Si O O Si Si Si O O Si O O O O O Si Si O Si Si O Si Si Si O O O O O O O O O O Hf Hf Hf Hf Hf O Hf O O Hf Hf O O O O O O O O Hf O O O Hf Hf O Hf O O Hf Hf O Hf O O Hf O O O O O O Hf O O Hf Hf Hf O O Hf Hf Hf O Hf O O O O O O O O O O Zr O O O O O Zr O Zr Zr O O B Zr O O O O Zr O B O", "tags": "01000010101100001000110010110110011101110110101010101000111111100011011021212121222121112212122222112212122111122221211112211211211122221111122111111111111111111111111", "positions_angstrom": [[1.927, 1.31, 7.617], [4.751, 7.639, 11.964], [3.949, 4.829, 5.846], [0.362, 1.265, 5.496], [1.901, 1.433, 5.984], [4.692, 8.739, 5.361], [6.459, 7.422, 16.747], [2.369, 4.428, 5.975], [0.25, 6.124, 12.572], [0.579, 6.617, 7.419], [0.275, 8.198, 9.619], [6.346, 4.74, 11.959], [9.398, 4.539, 7.196], [5.057, 4.369, 8.046], [8.849, 8.543, 6.041], [2.846, 0.21, 5.469], [0.696, 9.212, 12.096], [0.757, 1.27, 8.733], [10.086, 7.746, 5.32], [2.122, 8.178, 5.84], [9.774, 3.031, 11.467], [0.181, 5.447, 15.452], [7.41, 8.107, 5.408], [7.438, 3.297, 8.422], [5.203, 2.49, 9.773], [5.612, 6.641, 6.655], [4.689, 7.836, 9.418], [2.628, 6.528, 11.077], [5.364, 5.053, 6.615], [1.633, 4.195, 11.511], [4.026, 0.713, 13.302], [6.166, 9.104, 7.48], [8.04, 3.655, 6.945], [3.375, 2.07, 13.94], [0.022, 4.979, 9.538], [9.212, 8.264, 9.192], [9.86, 1.13, 7.928], [1.438, 9.456, 13.545], [4.742, 0.961, 11.895], [0.935, 2.634, 9.521], [2.357, 2.89, 5.422], [7.18, 1.252, 10.868], [5.391, 7.074, 15.581], [6.804, 4.389, 6.134], [0.41, 3.724, 10.556], [1.598, 4.3, 7.431], [2.749, 8.992, 10.534], [5.981, 8.136, 6.172], [5.921, 7.848, 14.23], [1.528, 5.65, 5.221], [5.61, 1.134, 10.541], [9.491, 1.085, 6.341], [6.037, 3.726, 9.154], [8.904, 10.156, 5.89], [3.611, 9.394, 7.667], [0.962, 7.053, 5.902], [7.175, 8.662, 11.944], [0.906, 0.154, 9.861], [7.272, 3.571, 12.538], [1.459, 8.085, 14.408], [6.361, 4.778, 10.344], [6.186, 7.583, 12.673], [3.708, 7.699, 10.728], [8.875, 8.168, 7.615], [4.966, 9.235, 8.558], [0.256, 5.11, 7.934], [8.26, 7.3, 10.178], [1.763, 5.668, 12.183], [3.306, 9.262, 6.068], [1.15, 9.228, 10.544], [5.296, 10.406, 9.571], [8.444, 2.309, 6.121], [2.569, 6.621, 23.717], [2.877, 0.185, 20.083], [2.565, 1.372, 23.72], [0.792, 0.593, 18.326], [6.066, 9.061, 23.776], [9.546, 5.257, 20.109], [4.314, 1.411, 21.766], [4.872, 4.527, 12.532], [9.567, 5.25, 22.246], [4.317, 2.664, 23.35], [0.818, 7.913, 23.348], [8.026, 8.68, 16.459], [7.816, 7.914, 23.347], [9.617, 0.156, 20.19], [0.614, 6.442, 19.296], [4.501, 0.394, 18.017], [7.816, 1.414, 21.765], [0.817, 2.663, 23.348], [0.613, 2.06, 19.64], [2.567, 9.062, 23.779], [5.472, 5.429, 15.304], [0.818, 4.135, 21.96], [0.813, 1.412, 21.764], [2.567, 3.812, 23.777], [9.566, 6.618, 23.718], [7.814, 6.663, 21.763], [2.547, 5.535, 20.006], [4.013, 4.015, 14.223], [6.065, 6.62, 23.718], [9.567, 3.809, 23.771], [10.012, 9.582, 16.648], [2.569, 10.5, 22.251], [7.845, 4.212, 19.647], [6.066, 1.371, 23.72], [6.067, 5.25, 22.247], [1.669, 6.09, 17.59], [8.027, 9.858, 18.302], [10.045, 9.359, 18.649], [4.426, 1.646, 19.623], [7.816, 9.386, 21.96], [6.067, 0.0, 22.25], [9.567, 9.058, 23.771], [6.067, 3.812, 23.774], [5.771, 4.21, 16.936], [4.315, 6.661, 21.761], [4.21, 8.113, 18.935], [6.149, 5.339, 20.108], [0.515, 3.759, 18.215], [8.423, 4.489, 14.914], [4.316, 4.134, 21.96], [4.316, 7.912, 23.348], [9.083, 2.572, 19.559], [7.036, 10.147, 15.686], [7.817, 2.664, 23.348], [0.703, 0.716, 16.161], [9.564, 4.034, 16.474], [4.317, 9.384, 21.961], [4.435, 5.287, 17.962], [2.531, 4.062, 17.834], [4.381, 6.346, 19.642], [9.568, 10.5, 22.248], [0.821, 9.386, 21.961], [2.567, 5.249, 22.247], [7.816, 4.136, 21.959], [2.549, 2.741, 19.554], [5.138, 0.34, 14.496], [7.759, 4.352, 17.606], [9.576, 7.414, 18.382], [5.936, 0.221, 20.201], [9.567, 1.368, 23.72], [0.816, 6.661, 21.763], [4.395, 2.859, 17.806], [5.277, 2.9, 15.499], [9.302, 6.012, 14.014], [6.997, 6.145, 12.555], [1.305, 8.395, 19.216], [2.971, 10.005, 13.249], [6.456, 2.612, 19.41], [8.517, 9.514, 10.079], [7.698, 0.906, 19.608], [2.593, 5.526, 13.601], [2.937, 9.515, 18.462], [2.068, 6.497, 15.518], [2.58, 10.21, 16.486], [8.737, 7.622, 14.913], [6.576, 0.296, 14.598], [8.268, 1.97, 12.281], [2.177, 2.262, 16.606], [0.662, 0.174, 14.263], [7.392, 0.886, 13.718], [2.958, 4.592, 15.871], [3.932, 1.359, 16.323], [9.851, 2.194, 16.059], [7.911, 8.498, 10.81], [3.848, 7.399, 15.864]]}, "structure_after_r2SCAN": {"cell_angstrom": [10.5, 10.5, 29.0], "elements": "O O O O Si O O Si O O O Si O O Si O O Si O O O O O O O O O O Si O Si O Si O O Si O Si O O O O Si O Si O O Si O O Si Si Si O O Si O O O O O Si Si O Si Si O Si Si Si O O O O O O O O O O Hf Hf Hf Hf Hf O Hf O O Hf Hf O O O O O O O O Hf O O O Hf Hf O Hf O O Hf Hf O Hf O O Hf O O O O O O Hf O O Hf Hf Hf O O Hf Hf Hf O Hf O O O O O O O O O O Zr O O O O O Zr O Zr Zr O O B Zr O O O O Zr O B O", "tags": "01000010101100001000110010110110011101110110101010101000111111100011011021212121222121112212122222112212122111122221211112211211211122221111122111111111111111111111111", "positions_angstrom": [[1.927, 1.31, 7.617], [4.659, 7.72, 11.978], [3.949, 4.829, 5.846], [0.362, 1.265, 5.496], [1.901, 1.433, 5.984], [4.692, 8.739, 5.361], [6.476, 7.648, 16.684], [2.369, 4.428, 5.975], [0.262, 6.323, 12.438], [0.579, 6.617, 7.419], [0.232, 8.195, 9.659], [6.369, 4.888, 11.91], [9.398, 4.539, 7.196], [5.057, 4.369, 8.046], [8.849, 8.543, 6.041], [2.846, 0.21, 5.469], [0.657, 9.348, 12.083], [0.757, 1.27, 8.733], [10.086, 7.746, 5.32], [2.122, 8.178, 5.84], [9.749, 3.082, 11.445], [0.212, 5.761, 15.351], [7.41, 8.107, 5.408], [7.438, 3.297, 8.422], [5.216, 2.526, 9.771], [5.612, 6.641, 6.655], [4.703, 7.846, 9.415], [2.639, 6.501, 10.93], [5.364, 5.053, 6.615], [1.593, 4.243, 11.542], [4.017, 0.906, 13.278], [6.166, 9.104, 7.48], [8.04, 3.655, 6.945], [3.403, 2.306, 13.869], [0.027, 4.989, 9.534], [9.189, 8.304, 9.186], [9.86, 1.13, 7.928], [1.395, 9.722, 13.499], [4.761, 1.038, 11.878], [0.942, 2.628, 9.541], [2.357, 2.89, 5.422], [7.194, 1.31, 10.87], [5.418, 7.358, 15.493], [6.804, 4.389, 6.134], [0.409, 3.739, 10.552], [1.598, 4.3, 7.431], [2.714, 8.992, 10.524], [5.981, 8.136, 6.172], [5.971, 8.107, 14.14], [1.528, 5.65, 5.221], [5.629, 1.167, 10.523], [9.491, 1.085, 6.341], [6.052, 3.756, 9.154], [8.904, 10.156, 5.89], [3.611, 9.394, 7.667], [0.962, 7.053, 5.902], [7.051, 8.84, 11.801], [0.901, 0.144, 9.827], [7.267, 3.719, 12.532], [1.374, 8.384, 14.404], [6.403, 4.847, 10.297], [6.137, 7.746, 12.594], [3.685, 7.713, 10.688], [8.875, 8.168, 7.615], [4.966, 9.235, 8.558], [0.256, 5.11, 7.934], [8.18, 7.394, 10.146], [1.744, 5.765, 12.094], [3.306, 9.262, 6.068], [1.122, 9.244, 10.543], [5.302, 10.42, 9.568], [8.444, 2.309, 6.121], [2.573, 7.145, 23.6], [2.86, 0.646, 19.981], [2.569, 1.896, 23.603], [0.813, 1.027, 18.203], [6.071, 9.585, 23.658], [9.55, 5.763, 19.966], [4.318, 1.935, 21.648], [4.875, 4.71, 12.447], [9.571, 5.774, 22.128], [4.321, 3.188, 23.232], [0.822, 8.437, 23.23], [8.074, 8.899, 16.502], [7.82, 8.438, 23.23], [9.645, 0.69, 20.072], [0.611, 6.91, 19.149], [4.476, 0.78, 17.939], [7.82, 1.938, 21.648], [0.821, 3.187, 23.231], [0.589, 2.498, 19.52], [2.572, 9.586, 23.662], [5.466, 5.716, 15.214], [0.822, 4.659, 21.842], [0.817, 1.936, 21.646], [2.571, 4.337, 23.66], [9.57, 7.142, 23.6], [7.818, 7.187, 21.646], [2.515, 6.041, 19.906], [4.017, 4.272, 14.145], [6.069, 7.144, 23.6], [9.571, 4.333, 23.654], [9.984, 10.042, 16.556], [2.573, 11.024, 22.133], [7.849, 4.711, 19.525], [6.071, 1.895, 23.603], [6.071, 5.774, 22.129], [1.663, 6.478, 17.469], [8.031, 10.306, 18.253], [10.038, 9.86, 18.544], [4.408, 2.083, 19.505], [7.82, 9.911, 21.842], [6.071, 0.524, 22.133], [9.572, 9.582, 23.654], [6.072, 4.336, 23.657], [5.764, 4.544, 16.875], [4.319, 7.185, 21.643], [4.164, 8.523, 18.777], [6.162, 5.828, 19.995], [0.495, 4.142, 18.06], [8.423, 4.893, 14.795], [4.321, 4.658, 21.843], [4.32, 8.436, 23.23], [9.072, 3.067, 19.459], [6.978, 10.316, 15.716], [7.821, 3.188, 23.231], [0.683, 1.107, 16.023], [9.549, 4.395, 16.356], [4.321, 9.909, 21.844], [4.426, 5.646, 17.89], [2.518, 4.433, 17.716], [4.369, 6.782, 19.517], [9.572, 11.024, 22.131], [0.825, 9.91, 21.844], [2.571, 5.773, 22.13], [7.82, 4.66, 21.841], [2.524, 3.19, 19.452], [5.092, 0.562, 14.514], [7.77, 4.779, 17.485], [9.516, 7.907, 18.175], [5.944, 0.728, 20.09], [9.571, 1.892, 23.603], [0.82, 7.185, 21.646], [4.344, 3.224, 17.693], [5.299, 3.21, 15.432], [9.358, 6.382, 13.943], [6.966, 6.328, 12.47], [1.262, 8.837, 19.105], [2.935, 10.224, 13.206], [6.443, 3.1, 19.205], [8.491, 9.603, 9.977], [7.7, 1.398, 19.486], [2.583, 5.752, 13.507], [2.906, 9.95, 18.357], [2.104, 6.808, 15.425], [2.555, 10.566, 16.381], [8.777, 7.97, 14.894], [6.529, 0.454, 14.627], [8.232, 2.086, 12.298], [2.168, 2.622, 16.463], [0.64, 0.493, 14.138], [7.339, 1.021, 13.722], [2.995, 4.928, 15.787], [3.923, 1.7, 16.225], [9.811, 2.561, 15.913], [7.825, 8.628, 10.709], [3.875, 7.725, 15.731]]}, "run_times": ["melt and quench of 2 cells with the learned potential PET-MAD, 64 runs (167 atoms): 2,121 to 6,222 s each on 4 vCPUs (AMD EPYC, Intel Xeon).", "r²SCAN relaxation, 128 runs (167 atoms): 126 to 1,137 s each on 16 vCPUs (AMD EPYC, Intel Xeon).", "HSE06 single point, 4 runs (167 atoms): 639 to 1,405 s each on 16 vCPUs (AMD EPYC, Intel Xeon)."]}